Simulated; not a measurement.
{"formula": "Sm2MgGe2", "space_group": "P4/mbm", "property": "Raman spectrum", "method": {"name": "harmonic modes at Γ, from force constants by perturbation theory in r²SCAN", "program": "Our DFT code, with our own scripts for the modes and their symmetries", "known_error": "In our tests on 8 metals, half of 23 measured Raman lines were met within 2.1%, but three were 13 to 15% off."}, "notes": ["Only a few kinds of bond are examined in naming a mode's motion, so it may also stretch others.", "The lines' areas aren't calculated.", "The k-points can move a metal's low modes far: in our tests a denser mesh raised one by half in one metal, and made a large imaginary one real in another.", "Our tests of these vibrations against measurement had no crystal with a partly filled 4f shell in the core.", "The remaining notes are on the crystal's structure and ground state.", "Sm is calculated as trivalent, with its 4f electrons held in the core, so their moment and levels are left out. Its PAW file is pslibrary's, regenerated with an added f projector that was set by agreement with VASP."], "caution": "Some of these results are doubtful; see the notes after them.", "structure": {"cell": {"a": 7.378, "c": 4.324}, "sites": [["Sm", "4g", 0.1785, 0.6785, 0], ["Mg", "2b", 0, 0, 0.5], ["Ge", "4h", 0.3791, 0.8791, 0.5]], "relaxed_in": "r²SCAN", "starting_structure": "a calculated one from the Materials Project"}, "values": {"lines_allowed_by_symmetry": 8, "strongest_line_cm-1": null, "strongest_line_percent_of_area": null, "strongest_line_efficiency_1e-9_per_cm_per_sr": null, "total_efficiency_1e-9_per_cm_per_sr": null, "lines": [{"frequency_cm-1": 78, "symmetry": "B1g", "kinetic_energy_and_motion": "Sm 99%"}, {"frequency_cm-1": 101, "symmetry": "Eg", "kinetic_energy_and_motion": "Sm 84%, Ge 16%"}, {"frequency_cm-1": 114, "symmetry": "A1g", "kinetic_energy_and_motion": "Sm 94%"}, {"frequency_cm-1": 133, "symmetry": "B1g", "kinetic_energy_and_motion": "Ge 99%; turns Ge₂ groups"}, {"frequency_cm-1": 144, "symmetry": "B2g", "kinetic_energy_and_motion": "Sm 100%"}, {"frequency_cm-1": 149, "symmetry": "Eg", "kinetic_energy_and_motion": "Ge 84%, Sm 16%; turns Ge₂ groups"}, {"frequency_cm-1": 227, "symmetry": "A1g", "kinetic_energy_and_motion": "Ge 94%; stretches Ge–Ge"}, {"frequency_cm-1": 234, "symmetry": "B2g", "kinetic_energy_and_motion": "Ge 100%; stretches Ge–Ge"}], "optical_modes_by_where_symmetry_allows_them": {"Raman": "2A1g + 2B1g + 2B2g + 2Eg", "infrared": "2A2u + 5Eu", "neither Raman nor infrared": "A1u + 2A2g + 2B1u"}}, "ground_state": {"method": "r²SCAN", "program": "our DFT code", "energy_above_hull_meV_per_atom": 0, "magnetic_order_without_4f_moments": "none"}, "notes_on_the_results": {"notes": ["In r²SCAN the crystal has no gap, so any laser would be in resonance.", "A separate calculation of its harmonic spectrum, by frozen waves, found no imaginary mode at its own wavevectors."]}, "run_times": {"this_property": ["Our DFT code, r²SCAN DFPT Γ-point phonons with their ground state (10 atoms, 384 k-points): 8.2 min on 16 vCPUs (Intel Xeon)."]}}